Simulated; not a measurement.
{"formula": "MgNb2O6", "space_group": "Pbcn", "property": "quasiparticle band gap", "method": {"name": "G₀W₀ from r²SCAN, without phonons or spin–orbit coupling, but for the values that name the coupling", "program": "dft", "known_error": "In our tests on 47 oxides of early transition metals, G₀W₀ from r²SCAN was nearly always too wide: by 0.3 eV on average against ten band gaps, and by 1.2 against 37 edges of absorption. With Ti, V or Cr that is probably partly because our basis is incomplete."}, "notes": ["For the gap with spin–orbit coupling, each band edge is moved as the coupling moves it in r²SCAN.", "Excitons absorb light below this gap: by some tens of meV in a covalent semiconductor, by up to several tenths of an eV in an oxide, and by 1 to 4 eV where molecular ions or separate groups, such as NO₂⁻ or VO₄³⁻, hold them.", "The DFT code gives the quasiparticle levels, and our own scripts extrapolate them in plane waves and k-points and interpolate them onto a denser mesh of k-points."], "values": {"band_gap_eV": 5.56, "gap_type": "direct", "valence_top_at": "Γ", "conduction_bottom_at": "Γ", "least_direct_gap_eV": 5.56, "numerical_error_eV": 0.07, "quasiparticle_weight_at_valence_top": 0.75, "quasiparticle_weight_at_conduction_bottom": 0.79, "gap_between_the_same_states_in_r²SCAN_eV": 4.11, "gap_between_the_same_states_with_bare_exchange_eV": 14.7, "band_gap_with_spin_orbit_eV": 5.56, "least_direct_gap_with_spin_orbit_eV": 5.56}, "measured": ["Measured: optical gap 4.2 eV (single crystal, 15 K, optical absorption edge)."], "structure": {"cell": {"a": 14.218, "b": 5.716, "c": 5.028}, "sites": [["Mg", "4c", 0, 0.1655, 0.25], ["Nb", "8d", 0.1597, 0.3161, 0.748], ["O", "8d", 0.0793, 0.1154, 0.5904], ["O", "8d", 0.0958, 0.3948, 0.0714], ["O", "8d", 0.2444, 0.375, 0.4202]], "relaxed_in": "r²SCAN", "starting_structure": "a measured one from the Crystallography Open Database"}, "ground_state": {"method": "r²SCAN", "program": "dft", "energy_above_hull_meV_per_atom": 0, "band_gap_eV": 4.11, "magnetic_order": "none"}, "notes_on_the_results": {"notes": ["On 18 k-points, with the screening and the empty bands cut off at 100 eV, G₀W₀'s gap is an unconverged 5.38 eV. Extrapolating the mesh, from 9 and 18 points, changes that by −0.01 eV. Extrapolating the basis, by runs with harder PAW files and cutoffs of up to 260 eV on a coarser mesh, and by a remainder that is fitted to higher cutoffs in small cells, changes it by +0.19 eV. The numerical error is about ±0.07 eV, mostly from the basis.", "Spin–orbit coupling changes r²SCAN's gap by under 0.02 eV."]}, "run_times": {"this_property": ["G₀W₀@r²SCAN quasiparticle energies with their ground state, 3 runs (36 atoms): from 32 s (9 k-points, 1,072 bands, 100 eV screening cutoff) to 1.8 min (18 k-points, 1,072 bands, 100 eV screening cutoff) on 16 vCPUs (AMD EPYC), summing to 3.1 min.", "G₀W₀@r²SCAN quasiparticle energies with their ground state, 2 runs (36 atoms, 2 k-points): 30 s (1,072 bands, 100 eV screening cutoff) and 55 s (1,142 bands, 105 eV screening cutoff) on 4 vCPUs (AMD EPYC).", "G₀W₀@r²SCAN quasiparticle energies with their ground state (36 atoms, 2 k-points, 4,035 bands, 260 eV screening cutoff): 2.7 min on 60 vCPUs (Intel Xeon).", "r²SCAN single point with band energies (36 atoms, 24 k-points, bands at 6 k-points): 16 s on 4 vCPUs (AMD EPYC).", "r²SCAN+SOC single point with band energies (36 atoms, 24 k-points, with a search for the band edges over many further k-points): 29 s on 16 vCPUs (AMD EPYC).", "Together these used 3.8 vCPU-hours."]}}